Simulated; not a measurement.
{"material": "amorphous Hf₉₁Zr₉ oxynitride with 46% N", "family": "amorphous high-κ oxides", "design": {"base": "Hf", "second": "Zr", "second_percent": 9, "third": null, "third_percent": 0, "fourth": null, "fourth_percent": 0, "nitrogen": 46}, "nominal_atomic_percent": {"Hf": 34.65, "N": 28.48, "O": 33.44, "Zr": 3.43}, "method": "One cell of this glass, which learned potentials quenched from the melt and DFT then relaxed. One cell's values scatter about the glass's. Springs kept the hot anions from pairing. So fast a quench leaves more disorder than a real glass has, and the composition may really crystallise or unmix. VASP then calculated the cells in r²SCAN+rVV10 at one k-point, without spin. A cell counts as relaxed if no force is over 0.15 eV/Å. A learned potential proposes how the ions follow a strain or a field, and directions in which it slides are pinned. That can leave one cell's modulus a fifth too high. The moduli are Voigt's averages, an upper bound. Neighbours are counted within 1.32 times the cation's usual distance to its three nearest anions, and their means are over the cations. The mean bond length averages each kind of bond's median. The formation energy is from the elements' crystals and molecules, whose runs had their own cutoff and k-meshes, with no correction. The electrons' responses are plain r²SCAN's. The spectrum is of independent electrons on a finer mesh, with the empty bands raised by HSE06's shift. Tauc's line is fitted where α is 30,000 to 200,000 per cm, and no gap is given where it ends well below the cells' lowest transitions. The index is at 633 nm, from ε∞ in a finite field, with that spectrum's dispersion.", "check_against_measurements": {"summary": "Against measurements on dense films and bulk glasses of oxides and oxynitrides, this method's mean error, and its root-mean-square error in a change, were: density 1% low and 5% (45 cases); Young's modulus 18% low and 21% (29 cases); index 1% high and 3% (34 cases); dielectric constant κ 3% low and 37% (76 cases); Tauc gap 13% low and 23% (31 cases, and 1 with no value). Over amorphous materials of all sorts, they were 1% high and 2% for 50 bond lengths, and 1% high and 13% for 53 coordination numbers. No formation energy or thermal conductivity was compared.", "properties": {"density": {"bar": "met", "least_change_taken_as_resolved": "12%"}, "Young's modulus": {"bar": "missed, with an error in a change of 21% (23% among films), against a bar of 11% and 64% for predicting no change", "least_change_taken_as_resolved": "26%"}, "refractive index": {"bar": "missed, with an error in a change of 4.1% among films, against a bar of 3.5% and 19% for predicting no change", "least_change_taken_as_resolved": "7%"}, "dielectric constant κ": {"bar": "missed, with an error in a change of 37% (45% among films), against a bar of 15% and 90% for predicting no change", "least_change_taken_as_resolved": "57%"}, "Tauc gap": {"bar": "missed, with an error in a change of 23%, against a bar of 9% and 39% for predicting no change", "least_change_taken_as_resolved": "26%"}, "mean bond length": {"bar": "missed, with an error in a change of 2.7% among films, against a bar of 2% and 22% for predicting no change", "least_change_taken_as_resolved": "4%"}, "mean coordination number": {"bar": "missed, with an error in a change of 13% (15% among films), against a bar of 10% and 69% for predicting no change", "least_change_taken_as_resolved": "17%"}}}, "atoms_in_the_cell": {"Hf": 35, "N": 28, "O": 34, "Zr": 3}, "density_g_per_cm3": 9.671, "mean_coordination": 5.947, "mean_bond_length_angstrom": 2.133, "formation_energy_ev_per_atom": -2.765, "failures": ["It gave no elastic constants. They came out unstable, which this method's noise can cause."], "structure_from_the_learned_potential": {"cubic_cell_side_angstrom": 10.859, "positions_angstrom": {"Hf": [[7.315, 1.994, 2.759], [2.209, 9.769, 10.618], [7.989, 4.536, 5.681], [6.08, 5.403, 3.352], [8.646, 4.713, 0.453], [4.522, 8.554, 3.293], [2.208, 0.728, 3.69], [1.333, 8.181, 2.399], [6.96, 7.577, 1.155], [5.756, 3.114, 0.229], [2.911, 8.259, 5.828], [10.852, 3.189, 3.515], [5.494, 2.712, 5.305], [2.808, 2.838, 8.717], [1.221, 1.606, 0.533], [1.523, 6.919, 8.417], [9.302, 9.211, 7.989], [3.611, 3.551, 2.715], [0.025, 9.227, 5.267], [10.204, 3.732, 8.082], [5.052, 0.519, 8.81], [4.56, 8.275, 8.952], [7.533, 6.14, 8.705], [1.39, 0.528, 7.525], [4.339, 0.042, 5.961], [0.915, 5.016, 0.621], [7.229, 2.677, 8.075], [6.64, 8.431, 6.451], [9.898, 8.222, 0.042], [2.125, 3.243, 5.771], [3.913, 6.303, 0.867], [9.574, 6.464, 2.703], [4.734, 0.022, 1.358], [8.369, 0.84, 5.521], [10.64, 6.185, 5.906]], "N": [[5.257, 6.943, 2.336], [3.399, 1.037, 7.67], [5.964, 1.481, 6.982], [10.185, 4.438, 1.927], [1.043, 7.737, 6.471], [0.458, 9.512, 0.925], [9.029, 9.98, 9.887], [3.507, 4.022, 7.227], [7.695, 5.802, 2.066], [1.736, 2.488, 2.511], [4.908, 4.519, 1.35], [6.95, 3.593, 4.061], [5.317, 1.913, 1.876], [8.299, 6.695, 10.508], [5.248, 9.629, 7.633], [2.74, 7.8, 3.925], [8.702, 2.692, 6.562], [0.212, 6.856, 1.211], [3.675, 1.882, 4.755], [8.793, 8.428, 1.885], [1.034, 2.561, 7.527], [4.399, 10.067, 10.282], [1.428, 0.544, 9.6], [4.309, 4.522, 4.458], [5.03, 8.858, 5.234], [2.313, 10.238, 5.787], [8.927, 5.363, 7.376], [0.784, 4.492, 4.906]], "O": [[7.683, 8.104, 8.248], [3.011, 8.232, 1.204], [7.927, 0.35, 1.633], [2.553, 8.646, 8.973], [7.821, 10.123, 6.667], [6.547, 6.259, 5.188], [6.258, 4.15, 6.828], [2.653, 0.345, 1.279], [6.969, 4.267, 9.601], [9.26, 10.209, 4.357], [10.816, 7.542, 3.956], [7.715, 2.965, 0.95], [3.96, 10.517, 3.255], [10.267, 4.619, 10.007], [5.909, 9.361, 1.818], [9.368, 8.018, 6.147], [10.218, 1.261, 1.05], [5.386, 7.153, 10.468], [10.453, 10.53, 6.857], [0.909, 1.713, 4.917], [10.689, 7.93, 8.978], [6.736, 1.391, 9.734], [2.486, 5.16, 1.947], [0.683, 5.3, 7.617], [4.366, 2.305, 9.894], [5.809, 6.791, 7.696], [9.213, 5.528, 4.497], [2.374, 6.063, 10.167], [3.429, 6.926, 7.383], [0.788, 10.032, 3.423], [6.638, 0.974, 4.474], [9.08, 2.376, 9.17], [1.747, 3.318, 10.477], [9.2, 1.89, 3.718]], "Zr": [[4.652, 5.486, 6.42], [8.627, 0.921, 10.575], [9.672, 10.314, 2.334]]}}, "structure_relaxed_by_dft": {"cubic_cell_side_angstrom": 10.859, "positions_angstrom": {"Hf": [[7.254, 1.982, 2.792], [2.226, 9.753, 10.619], [7.999, 4.525, 5.686], [6.087, 5.421, 3.346], [8.631, 4.685, 0.44], [4.513, 8.552, 3.267], [2.22, 0.707, 3.681], [1.328, 8.171, 2.411], [6.954, 7.576, 1.134], [5.736, 3.114, 0.24], [2.917, 8.283, 5.85], [10.825, 3.161, 3.517], [5.431, 2.767, 5.374], [2.827, 2.842, 8.71], [1.231, 1.593, 0.542], [1.511, 6.914, 8.419], [9.292, 9.232, 8.005], [3.588, 3.587, 2.74], [10.854, 9.225, 5.259], [10.223, 3.719, 8.089], [5.052, 0.508, 8.759], [4.564, 8.271, 8.905], [7.523, 6.149, 8.714], [1.451, 0.506, 7.528], [4.465, 0.005, 5.836], [0.911, 5.004, 0.624], [7.233, 2.699, 8.1], [6.718, 8.345, 6.398], [9.908, 8.22, 0.036], [2.093, 3.228, 5.777], [3.917, 6.305, 0.848], [9.577, 6.435, 2.702], [4.742, 0.029, 1.343], [8.29, 0.856, 5.551], [10.641, 6.187, 5.899]], "N": [[5.265, 6.946, 2.315], [3.442, 1.081, 7.611], [6.037, 1.479, 6.973], [10.182, 4.423, 1.913], [1.029, 7.757, 6.469], [0.465, 9.513, 0.928], [9.03, 9.977, 9.908], [3.53, 4.007, 7.19], [7.695, 5.791, 2.037], [1.725, 2.485, 2.497], [4.9, 4.524, 1.374], [6.894, 3.581, 4.112], [5.291, 1.923, 1.882], [8.305, 6.687, 10.503], [5.22, 9.616, 7.56], [2.73, 7.82, 3.947], [8.727, 2.685, 6.599], [0.216, 6.853, 1.225], [3.651, 1.945, 4.717], [8.788, 8.421, 1.888], [1.051, 2.552, 7.538], [4.414, 10.044, 10.254], [1.485, 0.545, 9.611], [4.316, 4.605, 4.461], [5.078, 8.815, 5.203], [2.38, 10.27, 5.75], [8.925, 5.362, 7.382], [0.771, 4.485, 4.883]], "O": [[7.666, 8.113, 8.251], [3.028, 8.241, 1.237], [7.9, 0.356, 1.659], [2.542, 8.652, 8.955], [7.83, 10.116, 6.681], [6.598, 6.272, 5.192], [6.27, 4.168, 6.87], [2.664, 0.318, 1.312], [6.966, 4.278, 9.637], [9.235, 10.245, 4.378], [10.805, 7.538, 3.958], [7.691, 2.944, 0.985], [4.024, 10.551, 3.311], [10.283, 4.652, 10.002], [5.905, 9.353, 1.791], [9.315, 8.012, 6.125], [10.217, 1.238, 1.053], [5.391, 7.119, 10.426], [10.509, 10.489, 6.89], [0.897, 1.712, 4.894], [10.665, 7.91, 8.975], [6.722, 1.389, 9.733], [2.487, 5.185, 1.942], [0.696, 5.296, 7.579], [4.361, 2.29, 9.901], [5.813, 6.81, 7.663], [9.222, 5.497, 4.491], [2.383, 6.068, 10.158], [3.418, 6.928, 7.401], [0.77, 10.033, 3.43], [6.523, 0.949, 4.493], [9.079, 2.418, 9.231], [1.738, 3.298, 10.469], [9.135, 1.907, 3.745]], "Zr": [[4.646, 5.503, 6.429], [8.6, 0.938, 10.602], [9.64, 10.302, 2.347]]}}, "run_times": ["melt and quench on the learned potential PET-MAD-S 1.6 (with VASP's single points, to correct its pressure), 6 runs (97 to 100 atoms): 7,684 to 10,758 s each on 4 vCPUs (AMD EPYC).", "r²SCAN+rVV10 relaxation in VASP, 6 runs (97 to 100 atoms): 355 to 1,325 s each on 16 vCPUs (Intel Xeon).", "r²SCAN response to a field in VASP, 4 runs (97 to 100 atoms): 1,121 to 2,655 s each on 16 vCPUs (AMD EPYC, Intel Xeon).", "r²SCAN+rVV10 force constants in VASP, 4 runs (97 to 100 atoms): 522 to 2,127 s each on 16 vCPUs (AMD EPYC, Intel Xeon).", "r²SCAN+rVV10 elastic constants in VASP, with no result, 2 runs: 998 to 1,283 s each on 16 vCPUs (AMD EPYC, Intel Xeon).", "HSE06 levels in VASP, 4 runs (97 to 100 atoms): 167 to 297 s each on 16 vCPUs (AMD EPYC, Intel Xeon).", "r²SCAN optical spectrum in VASP, 4 runs (97 to 100 atoms): 551 to 947 s each on 16 vCPUs (AMD EPYC, Intel Xeon).", "r²SCAN+rVV10 elastic constants in VASP, 4 runs (97 to 100 atoms): 826 to 1,862 s each on 16 vCPUs (AMD EPYC, Intel Xeon)."]}